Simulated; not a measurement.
{"formula": "Ba3SrTa2O9", "space_group": "P6_3/mmc", "property": "spin–orbit splittings at the band edges", "method": {"name": "r²SCAN with spin–orbit coupling", "program": "dft", "known_error": "In our tests on 11 semiconductors with no atom heavier than tellurium, r²SCAN's split-off energies were typically 5% under the measured ones (in Carrier and Wei, arXiv:cond-mat/0403409), while its gaps are usually too narrow, and its spin splittings have had only one test against measurement (Sakano et al., arXiv:1205.3005)."}, "notes": ["The bands, and so the gap, were made self-consistent with spin–orbit coupling, with no atom moved.", "The crystal has an inversion, which with time reversal keeps every level twofold, so no band's spins are split.", "The remaining notes are on the crystal's structure and ground state.", "A real form can lie above another if it is made at high pressure or temperature. DFT can also misrank two forms, as r²SCAN puts rutile above anatase, and hcp Co above bcc.", "In a wide-gap oxide of Ti, V, Nb, Ta, Mo or W, the gap in r²SCAN is typically 0 to 15% below the measured edge of absorption, by our tests."], "values": {"r²SCAN_gap_without_the_coupling_eV": 4.47, "r²SCAN_gap_with_the_coupling_eV": 4.4, "valence_top_at": "Γ", "conduction_bottom_at": "Γ", "valence_spin_splitting_meV": 0, "valence_spin_splitting_coefficient_α_eV_Å": 0, "conduction_spin_splitting_meV": 0, "conduction_spin_splitting_coefficient_α_eV_Å": 0}, "structure": {"cell": {"a": 6.025, "c": 15.852}, "sites": [["Ba", "2b", 0, 0, 0.25], ["Ba", "4f", "1/3", "2/3", 0.1237], ["Sr", "2a", 0, 0, 0], ["Ta", "4f", "1/3", "2/3", 0.6564], ["O", "6h", 0.5178, 0.0356, 0.25], ["O", "12k", 0.1731, 0.3462, 0.6021]], "relaxed_in": "r²SCAN", "starting_structure": "a calculated one from the Materials Project"}, "ground_state": {"method": "r²SCAN", "program": "dft", "energy_above_hull_meV_per_atom": 15, "magnetic_order": "none"}, "notes_on_the_results": {"notes": ["Without the coupling, neither edge is a threefold level that lies clear of the other bands, so no split-off energy is given.", "The remaining notes are on the crystal's structure and ground state.", "The crystal lies 15 meV per atom above another structure of this formula, a measured one (COD 2020162) in space group P6_3/m."]}, "run_times": {"this_property": ["r²SCAN+SOC single point with band energies (30 atoms, 32 k-points, with a search for the band edges over many further k-points): 37 s on 16 vCPUs (AMD EPYC)."]}}